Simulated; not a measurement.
{"formula": "C3H6N10O2", "space_group": "Pc", "property": "Bader charges", "method": {"name": "r²SCAN+rVV10, with Bader's analysis of the density", "program": "our DFT code", "known_error": "In our tests on over 100 crystals, our DFT code's and VASP's mean charges of an element differed by 0.01 e in the median, and by about 0.3 e at most, in perchlorates, where our DFT code's match a calculation with all the electrons."}, "notes": ["Sites are numbered by element in the order of the structure's list, and are given only where an element's atoms differ by 0.05 e or more.", "A Bader charge is not an oxidation state: in a salt it's usually smaller, and in an alloy it also counts how the atoms share the space.", "Our own script averages the atoms' charges, and gives any maximum of the density on a bond between two like atoms of a non-metal or metalloid to those atoms.", "The remaining notes are on the crystal's structure and ground state.", "In a crystal of molecules, the gap in r²SCAN+rVV10 was typically 35 to 45% narrower than by G₀W₀ in our tests."], "values": {"mean_charges_e": {"C": 1.26, "H": 0.49, "O": -0.53, "N": -0.57}, "charges_of_unlike_sites_e": {"C1": 0.9, "C2": 1.04, "C3": 1.85, "N1": 0.25, "N2": -0.48, "N3": -0.15, "N4": 0.17, "N5": -1.31, "N6": -1.32, "N7": -1.34, "N8": -0.12, "N9": -0.64, "N10": -0.76}, "mean_basin_volumes_Å3": {"C": 5.7, "H": 2.8, "O": 15.2, "N": 13.9}}, "structure": {"cell": {"a": 3.443, "b": 9.457, "c": 12.733, "beta": 93.41}, "sites": [["C", "2a", 0, 0.172, 0], ["C", "2a", 0.0916, 0.2233, 0.9013], ["C", "2a", 0.6077, 0.2968, 0.3323], ["H", "2a", 0.4041, 0.0943, 0.3369], ["H", "2a", 0.4285, 0.2515, 0.4776], ["H", "2a", 0.6185, 0.1417, 0.2225], ["H", "2a", 0.6234, 0.4207, 0.4643], ["H", "2a", 0.8206, 0.365, 0.1973], ["H", "2a", 0.8726, 0.484, 0.3049], ["O", "2a", 0.1747, 0.0562, 0.4838], ["O", "2a", 0.9008, 0.0078, 0.126], ["N", "2a", 0.0257, 0.0347, 0.0392], ["N", "2a", 0.2376, 0.149, 0.8187], ["N", "2a", 0.3218, 0.2223, 0.7425], ["N", "2a", 0.4157, 0.275, 0.6689], ["N", "2a", 0.5097, 0.1708, 0.2913], ["N", "2a", 0.5422, 0.326, 0.4318], ["N", "2a", 0.7593, 0.3939, 0.2715], ["N", "2a", 0.8744, 0.3926, 0.995], ["N", "2a", 0.8664, 0.2816, 0.0558], ["N", "2a", 1.0077, 0.3606, 0.8998]], "relaxed_in": "r²SCAN+rVV10", "starting_structure": "a measured one from the Crystallography Open Database"}, "ground_state": {"method": "r²SCAN+rVV10", "program": "our DFT code", "energy_above_hull_meV_per_atom": 379, "magnetic_order": "none"}, "notes_on_the_results": {"notes": ["The basins leave out 2% of the cell, where the density is under 0.001 electrons per bohr³.", "The remaining notes are on the crystal's structure and ground state.", "Its volume ends 5% smaller than in the measured structure from which it began. The calculation leaves out thermal and zero-point expansion."]}, "run_times": {"this_property": ["Our DFT code, r²SCAN+rVV10 single point with Bader charges (42 atoms, 96 k-points): 38 s on 16 vCPUs (AMD EPYC)."]}}